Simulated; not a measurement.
{"material": "amorphous Mg₀.₆B₀.₄O₁.₂ on Si", "family": "amorphous insulators on silicon, germanium and other cubic channels", "design": {"channel": "Si", "host": "Mg", "guest": "B", "share": 0.4, "nitrogen": 0}, "what": "one cell of amorphous Mg₀.₆B₀.₄O₁.₂", "formula": "Mg36B24O72", "method": "Quenched from the melt with the learned potential PET-MAD, which also gave the vibrations, and relaxed with its cell in r²SCAN (our DFT code). The gap with vibrations is from one snapshot, so its difference from the gap at rest is noisy. A gap is at Γ. It passes over one filled level for every 20 anions, and up to as many empty ones that are spread over fewer than ten atoms. The optical permittivity is from r²SCAN in VASP.", "check_against_measurements": {"summary": "This method failed its check, against internal photoemission from one group on 12 channels and photoemission from seven groups on silicon. Between channels, a change in the insulator's conduction edge over the channel's valence edge was 0.68 eV off (root mean square), where 0.5 was allowed and predicting no change gives 0.70. A change of insulator was 0.69 eV off for electrons, against 0.64, and 0.87 for holes, against 0.92. Without silica, both were about twice as far off as predicting no change. Against internal photoemission, the conduction edges of insulators other than silica lay 0.5 eV too low on silicon, on average, and 0.5 eV too high on germanium. Barriers for holes were 0.7 eV too high on average, and Al₂O₃'s and HfO₂'s on silicon 0.9 to 2.3 eV too high. Nine of the alloy channels weren't compared, SiGe among them. The channel's gap, which the barrier for electrons subtracts, is unchecked, as are the density, the permittivity and the bonds.", "properties": {}}, "caveats": ["By our own rule, a cell is partly crystallised if its cations' strongest Bragg peak is over half a perfect crystal's. Glassy ones have 0.15 to 0.4 of it, and some lie between.", "The hybrid's gaps of these glasses can miss those of real films by about 2 eV either way. Silica's is 9.9 eV against a measured 8.9 (Afanas'ev and Stesmans, 2000)."], "quench_ps": 14.4, "partly_crystallised": false, "density_g_cm3": 2.544, "optical_permittivity_zz": 2.506, "gap_ev": {"r2scan": 4.312, "hse06": 5.462, "dielectric_dependent_pbe0": 7.695, "dielectric_dependent_pbe0_with_vibrations": 7.195}, "cations": {"B": {"anions_around": 3.125, "median_bond_angstrom": 1.382}, "Mg": {"anions_around": 4.972, "median_bond_angstrom": 2.043}}, "largest_force_left_ev_angstrom": 0.023, "structure_from_learned_potential": {"lattice_angstrom": [[11.434, 0.0, 0.0], [0.0, 11.434, 0.0], [0.0, 0.0, 11.434]], "sites_fractional": [["Mg", 0.5392, 0.1148, 0.1386], ["O", 0.3495, 0.598, 0.4016], ["B", 0.6857, 0.9826, 0.9431], ["O", 0.4344, 0.7308, 0.2223], ["O", 0.567, 0.994, 0.5762], ["O", 0.5613, 0.1909, 0.5026], ["Mg", 0.056, 0.1442, 0.8682], ["O", 0.7594, 0.3608, 0.4312], ["O", 0.1134, 0.7812, 0.1294], ["B", 0.0554, 0.0413, 0.1022], ["Mg", 0.1899, 0.8915, 0.2537], ["O", 0.9037, 0.815, 0.1254], ["B", 0.2915, 0.0376, 0.7763], ["Mg", 0.2466, 0.1721, 0.1828], ["Mg", 0.3085, 0.2575, 0.9096], ["B", 0.9766, 0.6539, 0.8105], ["B", 0.3177, 0.8606, 0.6436], ["O", 0.4175, 0.9451, 0.04], ["O", 0.5657, 0.2639, 0.2127], ["Mg", 0.5316, 0.8529, 0.1327], ["O", 0.3839, 0.711, 0.0196], ["B", 0.1186, 0.3769, 0.231], ["B", 0.3725, 0.6812, 0.1303], ["B", 0.4114, 0.0319, 0.9629], ["B", 0.051, 0.7308, 0.373], ["O", 0.0373, 0.051, 0.4472], ["O", 0.1327, 0.4647, 0.3095], ["Mg", 0.384, 0.8235, 0.893], ["O", 0.7091, 0.6383, 0.8938], ["O", 0.9109, 0.7005, 0.7121], ["O", 0.313, 0.5763, 0.1507], ["B", 0.0969, 0.2833, 0.6371], ["O", 0.5593, 0.6073, 0.4791], ["O", 0.0283, 0.8829, 0.5706], ["Mg", 0.8241, 0.965, 0.099], ["O", 0.8937, 0.2281, 0.351], ["O", 0.4427, 0.1387, 0.6645], ["O", 0.0577, 0.3158, 0.5295], ["O", 0.1864, 0.5639, 0.5245], ["Mg", 0.8316, 0.7066, 0.3611], ["B", 0.4645, 0.4313, 0.7881], ["Mg", 0.7289, 0.9831, 0.5096], ["Mg", 0.4744, 0.649, 0.7453], ["O", 0.6908, 0.2284, 0.7595], ["O", 0.9631, 0.7354, 0.9078], ["Mg", 0.5377, 0.1654, 0.8136], ["Mg", 0.1029, 0.7063, 0.5939], ["Mg", 0.1829, 0.3974, 0.4587], ["O", 0.0416, 0.188, 0.684], ["O", 0.6283, 0.0173, 0.8443], ["O", 0.9909, 0.6871, 0.2614], ["O", 0.2702, 0.8009, 0.5528], ["O", 0.4411, 0.1462, 0.9806], ["O", 0.1409, 0.0385, 0.1902], ["Mg", 0.3706, 0.7766, 0.4042], ["B", 0.5216, 0.1045, 0.579], ["Mg", 0.5952, 0.8768, 0.7126], ["O", 0.2233, 0.4235, 0.9382], ["O", 0.5575, 0.4656, 0.1357], ["O", 0.4339, 0.3164, 0.8075], ["O", 0.3466, 0.3401, 0.4804], ["Mg", 0.1107, 0.4526, 0.8074], ["O", 0.8247, 0.528, 0.0801], ["Mg", 0.9445, 0.1879, 0.5132], ["O", 0.7308, 0.4172, 0.6913], ["Mg", 0.9007, 0.4227, 0.9599], ["B", 0.8056, 0.4995, 0.1966], ["Mg", 0.465, 0.2538, 0.3766], ["O", 0.1111, 0.6444, 0.7646], ["Mg", 0.7943, 0.0693, 0.7316], ["Mg", 0.8209, 0.6986, 0.0202], ["O", 0.1857, 0.3449, 0.6918], ["O", 0.4145, 0.8242, 0.7008], ["B", 0.4159, 0.0073, 0.2896], ["O", 0.0597, 0.8616, 0.3635], ["O", 0.2033, 0.2433, 0.0392], ["O", 0.0391, 0.3198, 0.9296], ["O", 0.4525, 0.4762, 0.6779], ["O", 0.3833, 0.125, 0.2729], ["O", 0.2092, 0.8019, 0.8644], ["O", 0.8024, 0.8607, 0.4212], ["O", 0.9465, 0.0719, 0.1415], ["Mg", 0.3432, 0.5457, 0.9639], ["O", 0.7821, 0.9106, 0.9374], ["B", 0.6305, 0.7237, 0.9353], ["B", 0.0003, 0.7675, 0.1706], ["B", 0.5581, 0.3803, 0.2195], ["Mg", 0.7053, 0.27, 0.572], ["O", 0.1002, 0.4167, 0.1153], ["O", 0.1332, 0.2649, 0.2672], ["O", 0.6618, 0.0199, 0.0572], ["O", 0.6448, 0.7488, 0.0519], ["O", 0.7604, 0.5801, 0.2719], ["B", 0.2118, 0.6941, 0.8154], ["Mg", 0.6834, 0.5064, 0.4043], ["O", 0.2551, 0.9661, 0.6829], ["B", 0.8275, 0.3239, 0.3398], ["O", 0.6244, 0.6836, 0.6645], ["O", 0.8306, 0.3862, 0.2318], ["B", 0.2337, 0.6118, 0.4301], ["O", 0.7667, 0.8998, 0.6721], ["O", 0.8015, 0.1279, 0.5718], ["O", 0.55, 0.7725, 0.8632], ["B", 0.0365, 0.933, 0.4611], ["Mg", 0.8756, 0.8596, 0.8021], ["O", 0.0815, 0.013, 0.9913], ["O", 0.9556, 0.0135, 0.7911], ["B", 0.6449, 0.6475, 0.5535], ["O", 0.5305, 0.4241, 0.3352], ["O", 0.7588, 0.6342, 0.5166], ["Mg", 0.7739, 0.5838, 0.7303], ["O", 0.3113, 0.6311, 0.8119], ["O", 0.4967, 0.5036, 0.8796], ["Mg", 0.3516, 0.2889, 0.6464], ["Mg", 0.4333, 0.4882, 0.5077], ["Mg", 0.017, 0.136, 0.2887], ["Mg", 0.4525, 0.5587, 0.2637], ["Mg", 0.0828, 0.8455, 0.9652], ["O", 0.2308, 0.1321, 0.8084], ["Mg", 0.1464, 0.591, 0.1986], ["O", 0.987, 0.6894, 0.4648], ["B", 0.7232, 0.343, 0.7853], ["O", 0.9503, 0.5334, 0.835], ["O", 0.744, 0.3782, 0.8989], ["Mg", 0.8618, 0.789, 0.5688], ["B", 0.1405, 0.3475, 0.009], ["O", 0.5257, 0.9781, 0.2548], ["O", 0.1782, 0.695, 0.3557], ["O", 0.3785, 0.995, 0.8497], ["Mg", 0.0729, 0.0181, 0.6656], ["O", 0.3362, 0.9269, 0.3312], ["Mg", 0.6451, 0.4917, 0.9851]]}, "structure_after_r2scan": {"lattice_angstrom": [[11.459, 0.163, 0.012], [0.163, 11.2, -0.102], [0.012, -0.102, 11.631]], "sites_fractional": [["Mg", 0.5375, 0.108, 0.134], ["O", 0.3485, 0.6045, 0.3931], ["B", 0.6869, 0.9841, 0.9371], ["O", 0.4475, 0.7205, 0.2197], ["O", 0.5665, 0.9873, 0.5739], ["O", 0.5601, 0.1885, 0.5056], ["Mg", 0.0564, 0.1407, 0.8711], ["O", 0.7508, 0.3655, 0.4312], ["O", 0.1095, 0.7717, 0.1301], ["B", 0.051, 0.0381, 0.1099], ["Mg", 0.189, 0.8795, 0.2658], ["O", 0.9021, 0.814, 0.1192], ["B", 0.2882, 0.0356, 0.7829], ["Mg", 0.2459, 0.1608, 0.1839], ["Mg", 0.3111, 0.2627, 0.9098], ["B", 0.9783, 0.6454, 0.8106], ["B", 0.3315, 0.8678, 0.6355], ["O", 0.4257, 0.9746, 0.0547], ["O", 0.5693, 0.2545, 0.215], ["Mg", 0.5253, 0.8487, 0.1291], ["O", 0.3788, 0.7326, 0.0268], ["B", 0.1207, 0.3743, 0.2337], ["B", 0.3757, 0.6864, 0.1303], ["B", 0.4138, 0.0425, 0.9629], ["B", 0.0427, 0.7284, 0.3711], ["O", 0.0407, 0.0497, 0.4608], ["O", 0.1423, 0.4634, 0.3107], ["Mg", 0.375, 0.8162, 0.8822], ["O", 0.7107, 0.6346, 0.8924], ["O", 0.9178, 0.69, 0.7058], ["O", 0.3135, 0.5806, 0.1419], ["B", 0.0978, 0.2872, 0.6369], ["O", 0.5489, 0.6271, 0.4831], ["O", 0.0321, 0.8729, 0.5726], ["Mg", 0.8245, 0.9705, 0.0914], ["O", 0.8953, 0.231, 0.3601], ["O", 0.4428, 0.1363, 0.6651], ["O", 0.0619, 0.3204, 0.5302], ["O", 0.1958, 0.5785, 0.5247], ["Mg", 0.8263, 0.7053, 0.3573], ["B", 0.4643, 0.437, 0.7858], ["Mg", 0.7267, 0.9888, 0.508], ["Mg", 0.4812, 0.6527, 0.7454], ["O", 0.6893, 0.2249, 0.7592], ["O", 0.9612, 0.7314, 0.903], ["Mg", 0.5372, 0.167, 0.8109], ["Mg", 0.0718, 0.6822, 0.601], ["Mg", 0.1853, 0.4043, 0.4617], ["O", 0.0402, 0.1942, 0.6837], ["O", 0.6248, 0.0129, 0.8408], ["O", 0.9827, 0.6868, 0.2603], ["O", 0.3067, 0.8255, 0.5316], ["O", 0.4472, 0.1584, 0.9637], ["O", 0.1388, 0.028, 0.1937], ["Mg", 0.4112, 0.7778, 0.4025], ["B", 0.5205, 0.1008, 0.5795], ["Mg", 0.5981, 0.8781, 0.7146], ["O", 0.2232, 0.4272, 0.9441], ["O", 0.5547, 0.4551, 0.131], ["O", 0.4277, 0.3231, 0.7993], ["O", 0.3496, 0.3473, 0.484], ["Mg", 0.1101, 0.4441, 0.8167], ["O", 0.8207, 0.5231, 0.0815], ["Mg", 0.9453, 0.1936, 0.5191], ["O", 0.7343, 0.4136, 0.6934], ["Mg", 0.9005, 0.4172, 0.9616], ["B", 0.8, 0.4981, 0.1966], ["Mg", 0.4674, 0.2529, 0.3776], ["O", 0.1129, 0.631, 0.7692], ["Mg", 0.7989, 0.0717, 0.7274], ["Mg", 0.8193, 0.6983, 0.0161], ["O", 0.1866, 0.3476, 0.6914], ["O", 0.4169, 0.8222, 0.7048], ["B", 0.4202, 0.0036, 0.2866], ["O", 0.0472, 0.8616, 0.3657], ["O", 0.2161, 0.2454, 0.0458], ["O", 0.0453, 0.3165, 0.938], ["O", 0.4597, 0.4858, 0.6782], ["O", 0.384, 0.1243, 0.2768], ["O", 0.1965, 0.8041, 0.86], ["O", 0.7965, 0.8604, 0.4226], ["O", 0.9434, 0.0714, 0.1521], ["Mg", 0.3433, 0.5499, 0.9648], ["O", 0.7846, 0.9087, 0.9313], ["B", 0.6299, 0.7224, 0.9341], ["B", 0.9958, 0.7637, 0.1691], ["B", 0.5597, 0.373, 0.2169], ["Mg", 0.7014, 0.2739, 0.5704], ["O", 0.1023, 0.4183, 0.1208], ["O", 0.1286, 0.2591, 0.265], ["O", 0.6672, 0.0308, 0.0472], ["O", 0.6451, 0.7498, 0.0483], ["O", 0.7497, 0.5829, 0.2677], ["B", 0.2082, 0.6926, 0.8153], ["Mg", 0.671, 0.5133, 0.3979], ["O", 0.258, 0.9676, 0.6857], ["B", 0.8242, 0.3261, 0.3442], ["O", 0.6319, 0.6851, 0.6665], ["O", 0.8283, 0.3848, 0.2361], ["B", 0.2357, 0.6265, 0.4272], ["O", 0.7702, 0.9004, 0.6718], ["O", 0.8026, 0.1312, 0.5715], ["O", 0.5468, 0.7706, 0.8655], ["B", 0.0359, 0.9285, 0.4676], ["Mg", 0.8807, 0.8591, 0.7978], ["O", 0.0725, 0.0131, 0.9978], ["O", 0.9597, 0.014, 0.7879], ["B", 0.643, 0.6542, 0.5535], ["O", 0.5305, 0.4239, 0.3302], ["O", 0.7524, 0.6342, 0.5087], ["Mg", 0.7751, 0.58, 0.7348], ["O", 0.3149, 0.637, 0.8176], ["O", 0.498, 0.5048, 0.8803], ["Mg", 0.3518, 0.2893, 0.644], ["Mg", 0.4215, 0.504, 0.5146], ["Mg", 0.0169, 0.1313, 0.2973], ["Mg", 0.441, 0.548, 0.2554], ["Mg", 0.0768, 0.8416, 0.9705], ["O", 0.2277, 0.1347, 0.814], ["Mg", 0.1474, 0.589, 0.197], ["O", 0.9794, 0.6817, 0.4595], ["B", 0.7254, 0.3392, 0.7853], ["O", 0.9484, 0.5256, 0.8356], ["O", 0.7477, 0.3732, 0.8974], ["Mg", 0.8543, 0.7861, 0.565], ["B", 0.1457, 0.3475, 0.0169], ["O", 0.5326, 0.9735, 0.2556], ["O", 0.1699, 0.6968, 0.3516], ["O", 0.3708, 0.9902, 0.8605], ["Mg", 0.0764, 0.0175, 0.662], ["O", 0.343, 0.9184, 0.3177], ["Mg", 0.6445, 0.4875, 0.9859]]}, "run_times": ["r²SCAN and HSE06 on the channel's crystal in our DFT code (8 atoms): 26 s on 16 vCPUs (Intel Xeon).", "melt, quench and vibrations of the glass with PET-MAD, 6 runs (132 atoms): 3,853 to 4,611 s each on 4 vCPUs (AMD EPYC).", "r²SCAN relaxation of the glass in our DFT code, 6 runs (132 atoms): 146 to 517 s each on 16 vCPUs (AMD EPYC, Intel Xeon).", "levels of the glass in our DFT code, once with HSE06 and twice with dielectric-dependent PBE0, 6 runs (132 atoms): 343 to 592 s each on 16 vCPUs (Intel Xeon).", "melt and quench of the insulator on the channel with PET-MAD, 10 runs (247 atoms): 493 to 1,513 s each on 16 vCPUs (AMD EPYC, Intel Xeon).", "r²SCAN relaxation of the stack in our DFT code, 10 runs (247 atoms): 98 to 249 s each on 16 vCPUs (AMD EPYC, Intel Xeon)."]}